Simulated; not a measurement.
{"formula": "Ca3YAl8", "space_group": "P3m1", "property": "electric field gradients and quadrupole couplings", "method": {"name": "r²SCAN", "program": "dft", "known_error": "In our tests on 74 crystals, 83 quadrupole couplings of various elements lay typically 10% from the measured ones, and within 25% four times in five, though small ones can be far off."}, "notes": ["The gradients are for atoms at rest. Vzz is the tensor's principal value of largest size. A coupling is the size of eQVzz/h, for the isotope's tabulated quadrupole moment Q (Stone, IAEA, INDC(NDS)-0833, 2021). A site's number counts its element's sites in the structure's order."], "caution": "Some of these results are doubtful; see the notes after them.", "values": {"sites": {"Ca1": {"Vzz_1e21_V_per_m2": 0.38, "asymmetry": 0.0, "isotope": "43Ca", "quadrupole_coupling_size_MHz": 0.375, "highest_NQR_line_MHz": 0.08}, "Ca2": {"Vzz_1e21_V_per_m2": -0.04, "asymmetry": 0.0, "isotope": "43Ca", "quadrupole_coupling_size_MHz": 0.04, "highest_NQR_line_MHz": 0.009}, "Ca3": {"Vzz_1e21_V_per_m2": -0.48, "asymmetry": 0.0, "isotope": "43Ca", "quadrupole_coupling_size_MHz": 0.476, "highest_NQR_line_MHz": 0.102}, "Y": {"Vzz_1e21_V_per_m2": 0.66, "asymmetry": 0.0}, "Al1": {"Vzz_1e21_V_per_m2": 1.42, "asymmetry": 0.0, "Vzz_axis": "along c", "isotope": "27Al", "quadrupole_coupling_size_MHz": 5.04, "highest_NQR_line_MHz": 1.51}, "Al2": {"Vzz_1e21_V_per_m2": 1.37, "asymmetry": 0.0, "Vzz_axis": "along c", "isotope": "27Al", "quadrupole_coupling_size_MHz": 4.87, "highest_NQR_line_MHz": 1.46}, "Al3": {"Vzz_1e21_V_per_m2": 0.62, "asymmetry": 0.88, "Vzz_axis": "at 30° to its shortest bond (to Al)", "isotope": "27Al", "quadrupole_coupling_size_MHz": 2.2, "highest_NQR_line_MHz": 0.594}, "Al4": {"Vzz_1e21_V_per_m2": -0.87, "asymmetry": 0.63, "Vzz_axis": "at right angles to c", "isotope": "27Al", "quadrupole_coupling_size_MHz": 3.07, "highest_NQR_line_MHz": 0.865}}}, "structure": {"cell": {"a": 5.607, "c": 9.226}, "sites": [["Ca", "1a", 0, 0, 0], ["Ca", "1a", 0, 0, 0.3658], ["Ca", "1b", "1/3", "2/3", 0.4977], ["Y", "1b", "1/3", "2/3", 0.8642], ["Al", "1c", "2/3", "1/3", 0.431], ["Al", "1c", "2/3", "1/3", 0.9325], ["Al", "3d", 0.4969, 0.5031, 0.1792], ["Al", "3d", 0.8356, 0.1644, 0.686]], "relaxed_in": "r²SCAN", "starting_structure": "a calculated one from the Alexandria database"}, "ground_state": {"method": "r²SCAN", "program": "dft", "energy_above_hull_meV_per_atom": 25, "magnetic_order": "none"}, "notes_on_the_results": {"notes": ["At Al1, a coarser mesh of k-points changes the gradient by 6%.", "At Al2, a coarser mesh of k-points changes the gradient by 6%.", "By Löwdin's projections, Al1's p orbital along the axis of Vzz holds 0.63 electrons, and the two across it 0.83 each on average; Al2's p orbital along the axis of Vzz holds 0.64 electrons, and the two across it 0.82 each on average; Al4's p orbital along the axis of Vzz holds 0.84 electrons, and the two across it 0.74 each on average. These counts move charge from anions to cations, so they compare only between sites with like neighbours, and to about 0.03 electron. In our tests an imbalance of under 0.2 electron followed the gradient poorly.", "At Ca1, Ca2, Ca3 and Y, a coarser mesh of k-points may change the gradient by up to a quarter, or by 0.04 × 10²¹ V/m² where it is small.", "Where the asymmetry is near 1, Vzz's sign and axis say little.", "The remaining notes are on the crystal's structure and ground state.", "Another structure of this formula, one built by analogy with a form of Ca₃GdAl₈, in space group R3m, lies 17 meV per atom below the crystal."]}, "run_times": {"this_property": ["r²SCAN single point with electric field gradients (12 atoms, 972 k-points): 18 s on 16 vCPUs (Intel Xeon).", "r²SCAN single point with electric field gradients (12 atoms, 450 k-points): 27 s on 4 vCPUs (Intel Xeon).", "r²SCAN single point (12 atoms, 450 k-points): 18 s on 4 vCPUs (AMD EPYC).", "Together these used 7.8 vCPU-minutes."]}}